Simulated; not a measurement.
{"film": "NiSi2", "face": "NiSi₂(111)", "precursor": "NiCp(NO)", "co_reactants": ["SiHCl3", "H2"], "abbreviations": {"CpH": "cyclopentadiene, C5H6", "Cp": "cyclopentadienyl, C5H5"}, "about": "A calculated cycle of thermal atomic layer deposition (ALD), in growth on one face of the film itself, so it says nothing of nucleation on another material. Its values are calculated, and use a measurement only where they say so. The precursor and the process may never have been tried, and volatility wasn't calculated. * marks an adsorbed species, (g) a gas and (s) a solid. Formulas show which atoms are joined, and no multiple bonds.", "caveat": "In rev-vdW-DF2's tests of this slab with Cl, CO and an adatom, a finer k-mesh than the energies' moved an energy of adsorption by up to 0.02 eV (2.5%), a wider cell (where the site was the same) by 0.009 eV (1.1%), and more held layers by 0.01 eV (1.2%), where the percentages are of those energies' mean size.", "series": ["Thermal ALD on NiSi₂(111) with SiHCl3 and then H2, in which the metal's precursor changes", "Thermal ALD on NiSi₂(111) from NiCp(NO), in which the co-reactant changes", "Thermal ALD from NiCp(NO) and SiHCl3 and then H2, in which the film or its face changes"], "conditions": "NiCp(NO) at 10 Pa for 2 s, then SiHCl3 at 100 Pa for 10 s, then H2 at 100 Pa for 10 s, each followed by 5 s in vacuum.", "method": {"slab": "The slab was cut from the crystal at rev-vdW-DF2's lattice (a = 5.437 Å), and is 10.9 Å thick, with its lowest 50% of atoms held and Si outermost. In rev-vdW-DF2 it had the lowest surface energy of 18 endings of 9 low-index faces that aren't polar, each in its smallest cell, at chemical potentials midway between those of the film's equilibria with its two neighbouring solids.", "dft": "Plane-wave PAW DFT in our DFT code. Each adsorbed fragment and each step was calculated alone on a slab about 11 to 14 Å wide. Learned potentials proposed poses and paths, and rev-vdW-DF2 gave the structures and the adsorbates' harmonic vibrations. r²SCAN+rVV10, optB88-vdW and RPBE are single points on those. optB88-vdW is close kin to rev-vdW-DF2, so their agreement shows little. RPBE has no dispersion, and can leave a molecule unbound on those structures, which acts as a false barrier to its landing, so its kinetics means little for bulky precursors.", "network": "The steps were listed by rule: the loss of each ligand, the scissions of small fragments, chosen transfers of H and of ligands, and the ways to volatile products. A step outside that list may be faster. A metal complex or silane that any of our cycles doses is taken only in the pose in which it lands, even where a step makes it on the face. Some have a form that is lower by 0.2 to about 2 eV, so such a step can be far too slow. A larger ligand breaks down only by the one or two routes that a rough search with the learned potential PET-MAD found easiest, and takes H in one order. That choice matters: for one Ru precursor, adding other cycles' carbon fragments cut the growth 7 to 600 times, and the precursor's own deposition thousands of times.", "rates": "Harmonic transition-state theory, on the adsorbates' own modes less a saddle's lowest, with those under 50 cm⁻¹ raised to that, and ideal gases with their full entropy. There's no tunnelling, and equivalent paths count once. Diffusion and a molecule's landing in its adsorbed state are assumed to have no barrier. An atom joins or leaves a solid, with no barrier, as a bare adatom. On a flat face a lone one usually lies well above the solid, so the last ligand may leave more easily at a real step or island. A metal atom can also do so with one of the face's O, as at a kink, and in a further run with one halogen. Either can give etching, which may or may not be real. Where DFT's layers of a compound film's own elements, or of Al or Zn, gather into islands, atoms also pass straight between those and the solids, which can speed etching as well as growth, though a step's values are a lone adatom's. Other atoms first have to leave theirs.", "simulation": "Our own mean-field rate equations, with 15 sites a nm² and nothing fitted to measurements, ran from the clean face for up to 100 cycles. Residues can go on building up for thousands, so even a growth that isn't marked as still changing may later fall, or stop. By-products never return, one with a metal, Si or B but no C or H leaves no faster than its vapour pressure in that functional allows (where it isn't also a reactant, and the calculated solids and 100 Pa of O2 can make it up; RPBE's is often many powers of ten above the others', and can give false etching), and the face keeps its structure. In a cycle, residues stay on top and block the face, and a solid that their chemical potentials favour is only noted. The precursor was also run by itself, on the steps that all its cycles on this face share, and once more with its metal's carbides, nitrides, oxides and phosphides free to grow and one atomic layer of the film within reach. Any carbon of its own can also become graphite, with no barrier, in a third such run, and in no other. In those three its own O, and its N except on a nitride, are crowded as its other fragments are. No other solid has a surface of its own, so the model can miss the growth of an oxide that ends a real window. The cycles ended sooner only where they repeated exactly, or were very slow to integrate. Any others are marked as still changing if their deposit varied by over 5% plus 0.005 atoms a nm² in the last 30, unless they swing. A swing's mean can depend on the time steps. The metal and each calculated compound of the film's two elements can grow, with no barrier to nucleation or to mixing, though a bare metal atom reaches a compound only through its pure solid, and one atomic layer of the earlier film can react in each cycle, or in the whole of a reactant's run by itself. Many windows rest on that depth. Si or B that nothing takes up stays adsorbed, so its dose limits itself by assumption. Bare foreign adatoms that are under 1e-20 a site name no solid, unless the face also holds islands of them, or bare carbon chains.", "crowding": "A fragment's binding weakens as in DFT's layers of it, or of one with the same two or more atoms other than H, and steeply beyond the densest, which a small cell can make too sharp for a large ligand. Any other, and NH3, is raised by the layer's spreading pressure times its van der Waals footprint, and if it's volatile by at most its binding. Any attraction in DFT's layers is left out, unless single atoms gather into islands. A gas with a calculated vapour pressure counts as volatile above 1e-4 Pa, a sharp switch that can itself start or stop the growth. Only this cycle's own layers lend their curves, so another cycle on this face may crowd the same fragment differently. A molecule that may lie on top of the layer takes almost no room, so one that evaporates slowly can pile up past a layer. A metal complex's saddle is raised as its reactants are, and any other by the mean of its two sides. There are no hydrogen bonds between unlike species, so NH3 and H2O are hindered too much. In 5678 of our rev-vdW-DF2 calculations of a fragment or a saddle in a layer of another, made after this rule was chosen, the mean rise was 0.52 eV, and 0.80 eV by this rule, whose mean error was 0.50 eV (77% of the rises' mean size). 40% of those layers were of O, CO, Cl or F, and 75% on pure metals. A full layer can jam, since a step's products need their whole size in it, which can give a false lack of growth. Growth can be very sensitive to those sizes: making one residue 7% smaller cut one cycle's a hundredfold, and giving fragments that differ only in H their own sizes, in place of one, moved some onsets by over 200 K, in several functionals alike. The model also assumes that H crowds only H, that bare metal atoms crowd only each other, that a co-reactant's own O, N, halogen, Si, B, Al or Zn species crowd only each other (but for O beside a halide or oxide precursor), and that all the rest crowd each other. In DFT's layers those groups do crowd each other. The assumption stands in for a real layer's defects and for reactions on top of it, so the groups' amounts can add up to more than a real face holds. One further run has a single group. Where a layer was calculated in two cells, and its lone fragment binds more strongly in the wider one than in the narrower, that gain is left out, as is any smaller repulsion."}, "checks_against_measurements": ["This model missed our pass mark against published processes (70% of each outcome right, and temperatures within 50 K, better than guessing their median and 75% in order). So did an earlier version, whose cases guided its changes. It ran at its own doses, on flat faces, and is fitted to no case, but wasn't built blind to any. Growth counted, self-limited or not, at any temperature that the paper tried, unless one foreign solid stayed favoured. The figures are rev-vdW-DF2's. Its new cases are too few for a pass. Of 6 processes that grew the metal, it grew it in 3, but all of those are just old cases with one more dose. In 6 that grew an oxide or a nitride, it grew no metal, but nothing else either. For 7 precursors, its temperatures of decomposition were a mean 219 K from the published ones (42% of the absolute temperature; +162 K with its sign), or 120 K (23%; +40 K) if their carbon can become graphite, against 85 K for guessing their median. Many of the published ones are only upper bounds, and one is disputed. On the old cases, which are no test of the changes, it grew the metal in 19 of the 24 that did (RPBE in 4, and rev-vdW-DF2 in 2 if every adsorbate crowds every other), and wrongly in 3 of the 11 that didn't. It was off by 78 K (16%; +58 K) in 18 lowest reported temperatures of growth, against 47 K for guessing, and by 267 K (50%; +255 K) in 8 of decomposition, or 126 K (24%; +37 K) with graphite, against 86 K. Temperatures outside 50 to 650 °C count as those ends, and without graphite 9 of the 15 precursors didn't decompose below 650 °C. Most of the processes that grew the metal burn the ligands of Ru, Rh or Ir, and none confirms the model's growth from a chloride, or of a silicide or an aluminide.", "Against the tabulated enthalpies of 26 whole reactions of 12 precursors (halides, carbonyls and RuO₄), for each molecule of precursor, the mean absolute error was 1.57 eV (47% of the mean size) in rev-vdW-DF2, 1.59 (47%) in r²SCAN+rVV10, 1.94 (57%) in optB88-vdW and 1.76 (52%) in RPBE. Every one was too far uphill in every method, so the methods' spread doesn't show this error. VASP repeated three of them in all but RPBE, and was a further 0.05 to 0.36 eV uphill (2% to 13% of the error). In rev-vdW-DF2, 93 differences between them of over 0.3 eV (5.1 on average) were 15% off, and 95% had the right sign. So rev-vdW-DF2 missed our pass mark (0.5 eV and 15%). For 3 that burn two precursors' ligands, the mean absolute error was 5.53 eV (8.9% of the mean size) in rev-vdW-DF2, 4.46 (7.1%) in r²SCAN+rVV10, 5.67 (9.1%) in optB88-vdW and 4.88 (7.8%) in RPBE. So rev-vdW-DF2 missed our pass mark (the same).", "Against 15 barriers of small molecules on Ru, Rh, Ir and NiAl, derived from measurements (three are those of functionals that match molecular beams, one of them RPBE), the mean absolute error was 0.41 eV (46% of the mean size) in rev-vdW-DF2, 0.50 (55%) in r²SCAN+rVV10, 0.35 (39%) in optB88-vdW and 0.16 (18%) in RPBE. On average rev-vdW-DF2 put the 7 from the gas 0.56 eV (77%) too low, the 5 splittings on the surface 0.29 eV (31%) too low and the 3 recombinations 0.28 eV (22%) too high. In rev-vdW-DF2, 29 differences between them of over 0.2 eV (0.87 on average) were 58% off, and 86% had the right sign. So rev-vdW-DF2 missed our pass mark (0.2 eV and 25%, with differences under 50% off and 85% right in sign). RPBE met it. Trends between faces are barely tested. No measured case had a halogen, a precursor or a large ligand, or was on Mo or a silicide.", "Against 9 binding energies of H, O and small molecules on Ru, Rh and Ir, derived from measurements, the mean absolute error was 0.33 eV (29% of the mean size) in rev-vdW-DF2, 0.49 (43%) in r²SCAN+rVV10, 0.33 (29%) in optB88-vdW and 0.29 (25%) in RPBE. In rev-vdW-DF2, all of them were too strong. RPBE's error is mostly that of NH₃ and two alkanes, which it binds too weakly or not at all. In rev-vdW-DF2, 7 differences between them of over 0.2 eV (0.61 on average) were 25% off, and 100% had the right sign. So rev-vdW-DF2 missed our pass mark (0.2 eV and 25%, with differences under 50% off and 85% right in sign). Trends between faces are barely tested. No measured case had a halogen, a precursor or a large ligand, or was on Mo or a compound."], "this_network": {"fragments": 94, "steps": {"with a saddle": 131, "with no saddle on their lowest proposed path": 3, "with an estimated top": 1, "dropped, since a fragment of theirs falls apart by itself": 2}, "layers": 24}, "how_steps_are_given": "Each functional's list is the reaction energy and the barrier (electronic, in eV), and log10 of the rate constant per second at 200, 300 and 400 °C. All are for the bare face, and count from reactants that lie apart, so crowding changes them. A rate is the constant times each reactant's coverage, and a landing's is for one site at its dose's pressure. The bonds and the prefactor are rev-vdW-DF2's, and the prefactor goes with the electronic barrier at 300 °C. The lists of fastest steps rank only scissions, chosen transfers and desorption, and not additions or most other reverse steps, which may be faster.", "cycle": {"simulation": "rev-vdW-DF2's at 475 °C", "outcome": "self-limited growth, off the film's composition, with solid SiO2 favoured", "its last cycle's balance for each Ni atom, to two figures, without traces but with side reactions, which an endless supply of gas can make huge": "NiCp(NO)(g) + 71 SiHCl3(g) + 3.8 H2(g) → 0.078 Ni3Si2(s) + 0.051 Ni2Si(s) + 0.66 NiSi(s) + 0.97 CpH(g) + 70 SiCl2(g) + 73 HCl(g) + 0.97 NH3(g) + 0.96 H2O(g)", "route": "One closed route along that cycle's net flows, for one unit of NiSi. Others run beside it, so its net reaction needn't be the balance.", "net": {"reaction": "NiCp(NO)(g) + 4 SiHCl3(g) + 4 H2(g) → NiSi(s) + CpH(g) + 3 SiCl2(g) + 6 HCl(g) + NH3(g) + H2O(g)", "electronic energy, and free energy at 200, 300 and 400 °C with each gas at 1 bar, in eV": {"rev-vdW-DF2": [4.68, 2.42, 1.89, 1.37], "r²SCAN+rVV10": [5.63, 3.37, 2.84, 2.32], "optB88-vdW": [5.04, 2.79, 2.26, 1.74], "RPBE": [4.28, 2.03, 1.5, 0.98]}, "agreement": "The functionals agree on the sign at 300 °C, where they differ by up to 1.34 eV, or 63% of its mean size.", "by_other_methods": {"about": "Enthalpy at 298 K, partly from measurement. The gases and the solid's free atoms are in each method, in Gaussians, with rev-vdW-DF2's vibrations. The atoms condense by their elements' measured enthalpies of sublimation (CRC Handbook, 2000), and a compound forms from its elements in rev-vdW-DF2. It has no spin–orbit coupling, whose lowering of a heavy atom would put deposition further downhill. No rate or simulation uses it. Against the tabulated enthalpies of 12 reductions of gaseous halides and oxides by H₂, the mean absolute error was 0.46 eV (20% of the mean size) in ωB97M-V, 0.55 (23%) in ωB97M(2) and 0.35 (15%) in CCSD(T). So ωB97M-V missed our pass mark (0.5 eV and 15%). On the 26 reactions by which the slabs' methods were checked, the mean absolute error was 0.72 eV (21% of the mean size) in ωB97M-V, 0.85 (25%) in ωB97M(2) and 0.32 (9.4%) in CCSD(T). On the 3 that burn ligands, the mean absolute error was 1.68 eV (2.7% of the mean size) in ωB97M-V, 1.68 (2.7%) in ωB97M(2) and 0.32 (2.1%) in CCSD(T) (on the 1 that gave a value). No scored case had Rh or Ir. The double hybrid ωB97M(2) can break down on Ni and Co complexes: it gives 4.0 eV for Ni(CO)4 → Ni + 4 CO, over twice CCSD(T)'s 1.9. No scored case had Co.", "enthalpy_at_25_°C_eV": {"CCSD(T)": 5.09, "ωB97M-V": 3.58, "ωB97M(2)": 5.58}}}, "doses": [{"dose": "NiCp(NO)", "sum": "2 NiSi(s) + NiCp(NO)(g) → Ni3Si2(s) + 1/2 CpH(g) + 1/2 cyclo[CCHCHCHCH]* + N* + O*", "steps": [{"step": "NiCp(NO)(g) → NiCp(NO)*", "rev-vdW-DF2": [-1.54, 0.0, 3.8, 3.8, 3.7], "r²SCAN+rVV10": [-1.83, 0.0, 3.8, 3.8, 3.7], "optB88-vdW": [-1.71, 0.0, 3.8, 3.8, 3.7], "RPBE": [-0.19, 0.0, 1.1, 0.9, 0.8]}, {"step": "NiCp(NO)* → Ni(Cp)* + NO*", "rev-vdW-DF2": [-0.44, 0.45, 8.6, 9.4, 10.0], "r²SCAN+rVV10": [-0.25, 0.51, 8.0, 9.0, 9.6], "optB88-vdW": [-0.45, 0.55, 7.6, 8.6, 9.3], "RPBE": [-0.32, 0.41, 9.0, 9.8, 10.3], "bonds_at_the_saddle": "Ni–N 2.25 Å", "log10_prefactor": 13.4}, {"step": "Ni(Cp)* → Ni* + (Cp)*", "rev-vdW-DF2": [0.28, 0.51, 7.8, 8.8, 9.4], "r²SCAN+rVV10": [0.31, 0.62, 6.7, 7.8, 8.6], "optB88-vdW": [0.23, 0.49, 8.0, 8.9, 9.5], "RPBE": [0.17, 0.51, 7.9, 8.8, 9.4], "bonds_at_the_saddle": "Ni–C 2.39 Å", "log10_prefactor": 13.2}, {"step": "(Cp)* → cyclo[CCHCHCHCH]* + H*", "times": "1/2", "rev-vdW-DF2": [0.08, 1.33, -0.6, 1.6, 3.2], "r²SCAN+rVV10": [-0.07, 1.25, 0.2, 2.3, 3.7], "optB88-vdW": [0.13, 1.44, -1.8, 0.6, 2.3], "RPBE": [0.25, 1.5, -2.4, 0.1, 1.9], "bonds_at_the_saddle": "C–H 1.75 Å", "log10_prefactor": 13.3}, {"step": "(Cp)* + H* → CpH*", "times": "1/2", "rev-vdW-DF2": [-0.36, 0.89, 3.7, 5.2, 6.3], "r²SCAN+rVV10": [-0.34, 0.99, 2.6, 4.3, 5.6], "optB88-vdW": [-0.31, 0.96, 2.9, 4.6, 5.8], "RPBE": [-0.25, 0.92, 3.3, 4.9, 6.1], "bonds_at_the_saddle": "C–H 1.33 Å", "log10_prefactor": 13.0}, {"step": "CpH* → CpH(g)", "times": "1/2", "rev-vdW-DF2": [1.46, 1.46, 3.5, 6.1, 7.8], "r²SCAN+rVV10": [1.65, 1.65, 1.5, 4.4, 6.4], "optB88-vdW": [1.48, 1.48, 3.3, 5.9, 7.7], "RPBE": [0.45, 0.45, 13.0, 13.1, 13.1], "log10_prefactor": 18.9}, {"step": "NO* → N* + O*", "rev-vdW-DF2": [-1.26, 0.35, 10.1, 10.7, 11.1], "r²SCAN+rVV10": [-1.3, 0.4, 9.6, 10.3, 10.8], "optB88-vdW": [-1.36, 0.35, 10.0, 10.7, 11.1], "RPBE": [-1.35, 0.37, 9.8, 10.5, 11.0], "bonds_at_the_saddle": "N–O 1.80 Å", "log10_prefactor": 13.8}, {"step": "Ni* → Ni(s)", "reaction_energy_eV": {"rev-vdW-DF2": 0.28, "r²SCAN+rVV10": 0.28, "optB88-vdW": 0.23, "RPBE": 0.4}}, {"step": "3 NiSi(s) → Ni3Si2(s) + Si*", "times": "2/3", "reaction_energy_eV": {"rev-vdW-DF2": 0.52, "r²SCAN+rVV10": 0.54, "optB88-vdW": 0.48, "RPBE": 0.37}}, {"step": "1/2 Ni(s) + Si* → 1/2 NiSi2(s)", "times": "2", "reaction_energy_eV": {"rev-vdW-DF2": -0.59, "r²SCAN+rVV10": -0.73, "optB88-vdW": -0.47, "RPBE": -0.49}}, {"step": "3/4 NiSi2(s) → 1/4 Ni3Si2(s) + Si*", "times": "4/3", "reaction_energy_eV": {"rev-vdW-DF2": 0.2, "r²SCAN+rVV10": 0.36, "optB88-vdW": 0.12, "RPBE": 0.12}}]}, {"dose": "SiHCl3", "sum": "Ni3Si2(s) + 4 SiHCl3(g) + 1/2 cyclo[CCHCHCHCH]* + N* → 3 NiSi(s) + 1/2 CpH(g) + 3 SiCl2(g) + NH3(g) + 6 Cl*", "steps": [{"step": "SiHCl3(g) → SiHCl3*", "times": "4", "rev-vdW-DF2": [-0.39, 0.0, 4.8, 4.8, 4.7], "r²SCAN+rVV10": [-0.41, 0.0, 4.8, 4.8, 4.8], "optB88-vdW": [-0.5, 0.0, 4.8, 4.8, 4.8], "RPBE": [0.23, 0.23, -1.2, -0.5, 0.0]}, {"step": "SiHCl3* → SiHCl2* + Cl*", "rev-vdW-DF2": [-0.91, 0.49, 7.2, 8.1, 8.7], "r²SCAN+rVV10": [-1.03, 0.64, 5.6, 6.8, 7.6], "optB88-vdW": [-0.9, 0.49, 7.2, 8.1, 8.7], "RPBE": [-0.74, 0.87, 3.2, 4.7, 5.9], "bonds_at_the_saddle": "Si–Cl 2.23 Å", "log10_prefactor": 12.4}, {"step": "SiHCl3* → SiCl3* + H*", "times": "3", "rev-vdW-DF2": [-0.8, 0.51, 7.4, 8.2, 8.8], "r²SCAN+rVV10": [-0.97, 0.61, 6.4, 7.4, 8.1], "optB88-vdW": [-0.78, 0.55, 7.0, 7.9, 8.5], "RPBE": [-0.62, 0.66, 5.8, 6.9, 7.7], "bonds_at_the_saddle": "Si–H 1.61 Å", "log10_prefactor": 12.7}, {"step": "SiCl3* → SiCl2* + Cl*", "times": "3", "rev-vdW-DF2": [0.07, 0.85, 3.6, 5.1, 6.2], "r²SCAN+rVV10": [0.15, 1.01, 1.8, 3.7, 5.0], "optB88-vdW": [0.09, 0.93, 2.7, 4.4, 5.6], "RPBE": [0.03, 1.05, 1.4, 3.3, 4.7], "bonds_at_the_saddle": "Si–Cl 2.32 Å", "log10_prefactor": 12.6}, {"step": "SiHCl2* → SiHCl* + Cl*", "rev-vdW-DF2": [-0.04, 0.71, 4.9, 6.2, 7.1], "r²SCAN+rVV10": [0.0, 0.84, 3.5, 5.0, 6.1], "optB88-vdW": [-0.02, 0.79, 4.0, 5.5, 6.5], "RPBE": [-0.05, 0.85, 3.4, 5.0, 6.1], "bonds_at_the_saddle": "Cl–Si 2.28 Å", "log10_prefactor": 12.4}, {"step": "SiCl2* → SiCl2(g)", "times": "3", "rev-vdW-DF2": [1.76, 1.76, -0.9, 2.1, 4.2], "r²SCAN+rVV10": [2.03, 2.03, -3.8, -0.3, 2.2], "optB88-vdW": [1.78, 1.78, -1.1, 1.9, 4.1], "RPBE": [1.18, 1.18, 5.2, 7.2, 8.5], "log10_prefactor": 17.6}, {"step": "SiHCl* → SiH* + Cl*", "rev-vdW-DF2": [-0.26, 0.27, 9.8, 10.3, 10.6], "r²SCAN+rVV10": [-0.34, 0.29, 9.5, 10.1, 10.4], "optB88-vdW": [-0.24, 0.31, 9.4, 9.9, 10.3], "RPBE": [-0.2, 0.38, 8.6, 9.3, 9.8], "bonds_at_the_saddle": "Si–Cl 2.50 Å", "log10_prefactor": 12.6}, {"step": "SiH* → Si* + H*", "note": "Its lowest proposed path only rose, with no saddle, so the barrier is a lower bound for that path.", "rev-vdW-DF2": [-0.28, 0.14, 11.8, 12.0, 12.2], "r²SCAN+rVV10": [-0.3, 0.19, 11.3, 11.6, 11.8], "optB88-vdW": [-0.32, 0.14, 11.8, 12.0, 12.2], "RPBE": [-0.33, 0.14, 11.8, 12.0, 12.1], "log10_prefactor": 13.2}, {"step": "cyclo[CCHCHCHCH]* + H* → (Cp)*", "times": "1/2", "rev-vdW-DF2": [-0.08, 1.25, 0.3, 2.6, 4.2], "r²SCAN+rVV10": [0.07, 1.33, -0.5, 1.9, 3.6], "optB88-vdW": [-0.13, 1.31, -0.4, 2.0, 3.7], "RPBE": [-0.25, 1.25, 0.3, 2.5, 4.2], "bonds_at_the_saddle": "C–H 1.75 Å", "log10_prefactor": 13.6}, {"step": "(Cp)* + H* → CpH*", "times": "1/2", "values": "as above"}, {"step": "CpH* → CpH(g)", "times": "1/2", "values": "as above"}, {"step": "Ni3Si2(s) + Si* → 3 NiSi(s)", "reaction_energy_eV": {"rev-vdW-DF2": -0.52, "r²SCAN+rVV10": -0.54, "optB88-vdW": -0.48, "RPBE": -0.37}}, {"step": "H* + O* → OH*", "times": "3", "rev-vdW-DF2": [-0.78, 0.72, 5.7, 6.9, 7.8], "r²SCAN+rVV10": [-0.86, 0.81, 4.8, 6.1, 7.1], "optB88-vdW": [-0.68, 0.81, 4.7, 6.1, 7.1], "RPBE": [-0.75, 0.88, 4.0, 5.5, 6.6], "bonds_at_the_saddle": "O–H 1.48 Å", "log10_prefactor": 13.3}, {"step": "OH* + N* → NH* + O*", "rev-vdW-DF2": [0.07, 0.07, 11.8, 12.0, 12.2], "r²SCAN+rVV10": [0.1, 0.1, 11.4, 11.7, 11.9], "optB88-vdW": [0.07, 0.07, 11.7, 12.0, 12.1], "RPBE": [0.09, 0.09, 11.6, 11.8, 12.0], "bonds_at_the_saddle": "N–H 1.28 Å, H–O 1.25 Å", "log10_prefactor": 12.6}, {"step": "NH* + OH* → NH2* + O*", "rev-vdW-DF2": [-0.09, 0.15, 11.4, 11.5, 11.6], "r²SCAN+rVV10": [-0.2, 0.05, 12.5, 12.4, 12.3], "optB88-vdW": [-0.12, 0.2, 10.9, 11.1, 11.2], "RPBE": [-0.26, 0.21, 10.8, 11.0, 11.1], "bonds_at_the_saddle": "N–H 1.29 Å, H–O 1.24 Å", "log10_prefactor": 12.8}, {"step": "NH2* + OH* → NH3* + O*", "note": "Its lowest proposed path had no saddle. Any further barrier is the height of a pose on that path over the lowest one.", "rev-vdW-DF2": [1.05, 1.05, 0.9, 3.0, 4.5], "r²SCAN+rVV10": [1.22, 1.22, -0.9, 1.5, 3.3], "optB88-vdW": [1.05, 1.05, 0.9, 3.1, 4.6], "RPBE": [1.02, 1.02, 1.2, 3.3, 4.8], "log10_prefactor": 12.3}, {"step": "NH3* → NH3(g)", "rev-vdW-DF2": [0.78, 0.78, 8.1, 9.3, 10.1], "r²SCAN+rVV10": [0.95, 0.95, 6.2, 7.7, 8.8], "optB88-vdW": [0.75, 0.75, 8.3, 9.5, 10.3], "RPBE": [0.38, 0.38, 12.3, 12.8, 13.1], "log10_prefactor": 16.1}]}, {"dose": "H2", "sum": "4 H2(g) + 6 Cl* + O* → 6 HCl(g) + H2O(g)", "steps": [{"step": "H2(g) → H2*", "times": "4", "rev-vdW-DF2": [-0.05, 0.0, 5.8, 5.7, 5.7], "r²SCAN+rVV10": [-0.04, 0.0, 5.8, 5.7, 5.7], "optB88-vdW": [-0.06, 0.0, 5.8, 5.7, 5.7], "RPBE": [0.02, 0.02, 5.8, 5.7, 5.7]}, {"step": "H2* → 2 H*", "times": "4", "rev-vdW-DF2": [-0.52, 0.8, 1.8, 3.0, 3.9], "r²SCAN+rVV10": [-0.79, 0.79, 1.9, 3.2, 4.0], "optB88-vdW": [-0.54, 0.83, 1.5, 2.8, 3.7], "RPBE": [-0.45, 0.91, 0.6, 2.1, 3.1], "bonds_at_the_saddle": "H–H 1.08 Å", "log10_prefactor": 10.1}, {"step": "Cl* + H* → HCl*", "times": "6", "rev-vdW-DF2": [1.38, 1.63, -3.2, -0.4, 1.7], "r²SCAN+rVV10": [1.62, 1.89, -6.0, -2.6, -0.3], "optB88-vdW": [1.44, 1.69, -3.9, -0.9, 1.2], "RPBE": [1.24, 1.66, -3.6, -0.6, 1.4], "bonds_at_the_saddle": "Cl–H 1.53 Å", "log10_prefactor": 14.0}, {"step": "HCl* → HCl(g)", "times": "6", "rev-vdW-DF2": [0.2, 0.2, 12.0, 12.2, 12.3], "r²SCAN+rVV10": [0.2, 0.2, 12.0, 12.2, 12.3], "optB88-vdW": [0.23, 0.23, 11.7, 11.9, 12.1], "RPBE": [-0.01, 0.0, 13.0, 13.1, 13.1], "log10_prefactor": 13.9}, {"step": "H* + O* → OH*", "values": "as above"}, {"step": "OH* + H* → H2O*", "rev-vdW-DF2": [1.16, 1.65, -4.2, -1.2, 0.8], "r²SCAN+rVV10": [1.35, 1.85, -6.3, -3.0, -0.6], "optB88-vdW": [1.26, 1.77, -5.5, -2.4, -0.1], "RPBE": [1.13, 1.73, -5.1, -2.0, 0.2], "bonds_at_the_saddle": "O–H 1.32 Å", "log10_prefactor": 13.2}, {"step": "H2O* → H2O(g)", "rev-vdW-DF2": [0.26, 0.26, 12.7, 13.0, 13.1], "r²SCAN+rVV10": [0.35, 0.35, 11.8, 12.2, 12.5], "optB88-vdW": [0.25, 0.25, 12.9, 13.1, 13.1], "RPBE": [-0.05, 0.0, 13.0, 13.1, 13.1], "log10_prefactor": 15.3}]}]}, "competing_reactions": {"fastest_steps_of_each_reactant_and_ligand": {"NiCp(NO)*": [{"step": "NiCp(NO)* → Ni(NO)* + (Cp)*", "rev-vdW-DF2": [0.02, 0.23, 10.9, 11.3, 11.6], "r²SCAN+rVV10": [0.13, 0.38, 9.4, 10.1, 10.6], "optB88-vdW": [0.14, 0.29, 10.4, 10.9, 11.3], "RPBE": [-0.3, 0.17, 11.6, 11.9, 12.1], "bonds_at_the_saddle": "Ni–C 2.22 Å", "log10_prefactor": 13.4}, {"step": "NiCp(NO)* → Ni(Cp)* + NO*", "values": "as above"}, {"step": "NiCp(NO)* → NiCp(NO)(g)", "rev-vdW-DF2": [1.54, 1.54, 1.3, 4.1, 6.0], "r²SCAN+rVV10": [1.83, 1.83, -1.8, 1.5, 3.8], "optB88-vdW": [1.71, 1.71, -0.5, 2.6, 4.7], "RPBE": [0.19, 0.19, 13.0, 13.1, 13.1], "log10_prefactor": 17.7}], "SiHCl3*": [{"step": "SiHCl3* → SiHCl3(g)", "rev-vdW-DF2": [0.39, 0.39, 12.4, 12.9, 13.1], "r²SCAN+rVV10": [0.41, 0.41, 12.2, 12.7, 13.1], "optB88-vdW": [0.5, 0.5, 11.2, 11.9, 12.4], "RPBE": [-0.23, 0.0, 13.0, 13.1, 13.1], "log10_prefactor": 16.3}, {"step": "SiHCl3* → SiCl3* + H*", "values": "as above"}, {"step": "SiHCl3* → SiHCl2* + Cl*", "values": "as above"}], "H2*": [{"step": "H2* → H2(g)", "rev-vdW-DF2": [0.05, 0.05, 11.3, 11.2, 11.1], "r²SCAN+rVV10": [0.04, 0.04, 11.4, 11.3, 11.2], "optB88-vdW": [0.06, 0.06, 11.1, 11.1, 11.0], "RPBE": [-0.02, 0.0, 12.0, 11.8, 11.6], "log10_prefactor": 11.6}, {"step": "H2* → 2 H*", "values": "as above"}], "(Cp)*": [{"step": "(Cp)* → cyclo[CCHCHCHCH]* + H*", "values": "as above"}, {"step": "(Cp)* → CHCHCHCHCH*", "rev-vdW-DF2": [0.44, 1.66, -4.8, -1.9, 0.2], "r²SCAN+rVV10": [0.29, 1.63, -4.4, -1.5, 0.5], "optB88-vdW": [0.39, 1.69, -5.1, -2.1, 0.0], "RPBE": [0.52, 1.88, -7.1, -3.8, -1.4], "bonds_at_the_saddle": "C–C 2.45 Å", "log10_prefactor": 12.8}], "NO*": [{"step": "NO* → N* + O*", "values": "as above"}, {"step": "NO* → NO(g)", "rev-vdW-DF2": [1.63, 1.63, 0.4, 3.3, 5.4], "r²SCAN+rVV10": [1.42, 1.42, 2.7, 5.2, 7.0], "optB88-vdW": [1.77, 1.77, -1.0, 2.2, 4.4], "RPBE": [0.96, 0.96, 7.6, 9.3, 10.4], "log10_prefactor": 17.7}]}, "the_precursor_alone": {"about": "One dose and purge of the precursor on the clean face at 400 °C, in rev-vdW-DF2's simulation.", "gases_given_off_less_taken_up_per_nm2": {"NiCp(NO)(g)": -3.6, "CpH(g)": 1.2, "NH3(g)": 0.0075}, "left_on_each_nm2": {"O*": 3.6, "N*": 3.6, "cyclo[CH(Si)CHCHCHCH]*": 1.3, "cyclo[CCHCHCHCH]*": 1.2, "Si*": 0.092}, "one_of_its_routes": "NiSi2(s) + NiCp(NO)(g) → 2 NiSi(s) + 1/2 CpH(g) + 1/2 cyclo[CCHCHCHCH]* + N* + O*", "steps": [{"step": "NiCp(NO)(g) → NiCp(NO)*", "values": "as above"}, {"step": "NiCp(NO)* → Ni(Cp)* + NO*", "values": "as above"}, {"step": "Ni(Cp)* → Ni* + (Cp)*", "values": "as above"}, {"step": "(Cp)* → cyclo[CCHCHCHCH]* + H*", "times": "1/2", "values": "as above"}, {"step": "(Cp)* + H* → CpH*", "times": "1/2", "values": "as above"}, {"step": "CpH* → CpH(g)", "times": "1/2", "values": "as above"}, {"step": "NO* → N* + O*", "values": "as above"}, {"step": "Ni* → Ni(s)", "values": "as above"}, {"step": "NiSi2(s) → NiSi(s) + Si*", "times": "2", "reaction_energy_eV": {"rev-vdW-DF2": 0.1, "r²SCAN+rVV10": 0.3, "optB88-vdW": -0.01, "RPBE": 0.04}}, {"step": "1/2 Ni(s) + Si* → 1/2 NiSi2(s)", "times": "2", "values": "as above"}]}, "by_thermodynamics": {"about": "Each reactant's most favourable overall reaction by itself or with the film, whatever its rate, among the calculated solids and this network's gases, by rev-vdW-DF2's free energy at 300 °C.", "NiCp(NO)": {"reaction": "29/4 NiSi2(s) + NiCp(NO)(g) → 1/4 Si3N4(s) + 33/4 NiSi(s) + 1/2 SiO2(s) + 5 SiC(s) + 5/2 H2(g)", "electronic energy, and free energy at 200, 300 and 400 °C with each gas at 1 bar, in eV": {"rev-vdW-DF2": [-11.01, -11.57, -11.58, -11.6], "r²SCAN+rVV10": [-11.42, -11.98, -11.99, -12.01], "optB88-vdW": [-11.86, -12.43, -12.44, -12.45], "RPBE": [-8.03, -8.59, -8.6, -8.62]}, "agreement": "The functionals agree on the sign at 300 °C, where they differ by up to 3.84 eV, or 34% of its mean size."}, "SiHCl3": {"reaction": "SiHCl3(g) → 1/4 Si(s) + 3/4 SiCl4(g) + 1/2 H2(g)", "electronic energy, and free energy at 200, 300 and 400 °C with each gas at 1 bar, in eV": {"rev-vdW-DF2": [-0.01, -0.08, -0.09, -0.1], "r²SCAN+rVV10": [0.0, -0.07, -0.08, -0.09], "optB88-vdW": [0.0, -0.06, -0.07, -0.09], "RPBE": [0.08, 0.01, 0.0, -0.01]}, "agreement": "The functionals disagree on the sign at 300 °C, where they differ by up to 0.09 eV."}, "H2": "none"}, "decomposition_in_the_gas": {"method": "Single points in Gaussian bases in our DFT code, on PBE0-D3(BJ) structures, for the single steps that a search with the learned potential OrbMol-v2 found likeliest. Saddles have transition-state theory's rates, and bonds that break without one a ceiling, from rejoining at every collision. The rates are for 10 Pa of the vapour in 100 Pa of N2, and are forward ones alone, so less is lost where the products rejoin. Surfaces, chains and routes of several steps aren't counted, and can be far faster. Against 5 measured rates of silanes' and aluminium alkyls' eliminations at high pressure, the rates were off by a mean factor of 18.1 in ωB97M-V, 19.8 in PBE0-D3(BJ) and 86.0 in r²SCAN-D4. As free-energy barriers, in ωB97M-V, 8 differences between them of over 0.2 eV (0.68 on average) were 29% off, and 100% had the right sign. So ωB97M-V missed our pass mark (tenfold, with differences under 50% off and 85% right in sign). No transition metal's rate was checked, nor the slowing at low pressure. These rates aren't in the simulation.", "NiCp(NO)": {"fastest_at_400_°C": "NiCp(NO) → NiCp + NO", "doubts": ["Some of these results are doubtful; see the notes after them."], "log10 of a ceiling on the calculated channels' forward rate per second at 200, 300 and 400 °C": {"ωB97M-V": [-5.5, -1.3, 1.3], "PBE0-D3(BJ)": [-10.2, -5.0, -1.4], "r²SCAN-D4": [-22.2, -14.8, -9.7], "ωB97M(2)": [-17.9, -11.3, -6.7], "CCSD(T)": [-17.3, -10.8, -6.3]}, "notes_on_the_results": {"doubts": ["ωB97M-V's energy of NiCp(NO) → NiCp + NO is 108 kJ/mol below CCSD(T)'s 351 (both electronic), so the main value is unsure."]}}, "SiHCl3": {"fastest_at_400_°C": "SiHCl3 → SiCl2 + HCl", "log10 of the calculated channels' forward rate per second at 200, 300 and 400 °C": {"ωB97M-V": [-18.0, -12.5, -8.6], "PBE0-D3(BJ)": [-16.2, -11.0, -7.4], "r²SCAN-D4": [-15.6, -10.5, -7.0], "ωB97M(2)": [-18.8, -13.1, -9.2], "CCSD(T)": [-18.4, -12.8, -8.9]}}, "H2": {"fastest_at_400_°C": "H2 → 2 H", "log10 of a ceiling on the calculated channels' forward rate per second at 200, 300 and 400 °C": {"ωB97M-V": [-39.8, -31.6, -25.8], "PBE0-D3(BJ)": [-38.0, -30.1, -24.5], "r²SCAN-D4": [-39.4, -31.3, -25.6], "ωB97M(2)": [-39.8, -31.6, -25.8], "CCSD(T)": [-40.2, -31.9, -26.1]}}}}, "simulated_growth": {"about": "Simulated every 25 °C. Growth is the metal's atoms a nm² in the last cycle, and counts from 0.15. It's unlimited, as in chemical vapour deposition, if it's over 30 or if a dose of the precursor by itself still deposits over a quarter as much after 200 to 1,900 s of it, on the shared steps, which lack any traps or routes that this cycle's add. That deposit may then still be changing, by tenfold or more. What one reactant deposits otherwise is named at about that share, and etching is a net loss of the metal. Such rates assume an endless supply of gas. Self-limited growth needn't be saturated, since the cycle may clear the residues that stop a reactant by itself. A window is where growth is self-limited, the metal's share of the deposit is within 9 at.% of the film's, the precursor doesn't go on depositing with its residues, and no foreign solid is named. One is named only if it's favoured at the end of every dose (in unlimited growth, of the precursor's), among the elements and the incomplete set of compounds, nearly all binary, that were calculated. The face also has to hold over one atom a nm² of each of its foreign elements, even if only in whole ligands, so a solid may be favoured within a window too. Of several, the one that gains most for each of its atoms is named, though another may be more stable. All four functionals put every checked deposition from a halide, a carbonyl or RuO4 too far uphill, by about half of its enthalpy's mean size, so a lack of growth, or etching, may be false even where they agree.", "doubt": "Any metal from the precursor by itself grows at this compound face's rates, though it would soon cover the face, so such growth may be false. The precursor's carbon has no sink in the model's main runs, so any that stays shuts the face, and limits the growth by assumption. A lack of deposition by the precursor alone, or a window's upper end, is therefore no sign that it's stable. In the other limit, if its carbon can also become graphite with no barrier, which may be too easy, the precursor alone still stops up to 650 °C in rev-vdW-DF2. Other residues, or fragments that don't reach bare C, can still shut the face, so that is no sign of stability either. Near or below the simulated amounts of Cl*, N* and O*, DFT's layers rebuild the face or react, so their saturation is unsure, and a real face may go on reacting.", "rev-vdW-DF2": {"outcomes": {"50 to 250 °C": "no growth of NiSi2, with solid Si3N4 favoured", "275 to 450 °C": "no growth of NiSi2, with solid SiO2 favoured", "475 to 650 °C": "self-limited growth, off the film's composition, with solid SiO2 favoured"}, "°C": [100, 150, 200, 250, 300, 350, 400], "Ni in a cycle": [0, 0, 0.01, 0.043, 0, 0.0067, 0.024], "Si in a cycle": [0, 0, 0.0057, 0, 0, 0.0067, 0.023], "Ni from the precursor alone, with no sink for its carbon": [0, 0, 0, 0, 0, 0, 0], "Ni from the precursor alone, if its residues can form solids, and its carbon graphite, with no barrier": [0, 0, 0, 0, 0, 0, 0], "still_changing_in_the_last_cycle": "275 °C", "earlier_cycles_that_did_grow_where_the_last_doesn't,_if_ten_or_more": {"300 °C": 34, "325 °C": 21, "350 °C": 14, "375 °C": 11, "400 °C": 11}, "C left in broken ligands by its first dose": [14, 14, 16, 18, 14, 13, 12], "at_400_°C_where_the_cycles_give_no_growth": {"left_on_each_nm2": {"O*": 11, "Cl*": 1.1}, "most_limiting_step": "OH* + H* → H2O*, in the dose and purge of H2. Its barrier on the bare face is 1.65 eV. Made ten times faster both ways, it raises the growth a few cycles later from 0.024 to 0.28, the most of 22 tried that pile up no residue. Over the last 20 of 200 more cycles the mean growth is 0.29 with that haste, and 0.024 without."}}, "r²SCAN+rVV10": {"outcomes": {"50 to 250 °C": "no growth of NiSi2, with solid Si3N4 favoured", "275 to 350 °C": "no growth of NiSi2, with solid SiO2 favoured", "375 to 475 °C": "self-limited growth, with solid SiO2 favoured", "500 to 650 °C": "self-limited growth, off the film's composition, with solid SiO2 favoured"}, "°C": [100, 150, 200, 250, 300, 350, 400], "Ni in a cycle": [0, 0.0061, 0.032, 0, 0.069, 0.11, 0.17], "Si in a cycle": [0, 0, 0, 0, 0.031, 0.17, 0.33], "Ni from the precursor alone, with no sink for its carbon": [0, 0, 0, 0, 0, 0, 0], "Ni from the precursor alone, if its residues can form solids, and its carbon graphite, with no barrier": [0, 0, 0, 0, 0, 0, 0], "still_changing_in_the_last_cycle": "225 to 275, 325 and 550 °C", "earlier_cycles_that_did_grow_where_the_last_doesn't,_if_ten_or_more": {"250 °C": 21, "275 °C": 39, "300 °C": 28, "325 °C": 54, "350 °C": 21}, "C left in broken ligands by its first dose": [13, 15, 18, 18, 18, 16, 14], "at_350_°C_where_the_cycles_give_no_growth": {"left_on_each_nm2": {"O*": 11, "Cl*": 6.2, "H*": 0.14, "OH*": 0.14}, "most_limiting_step": "NO* → NO(g), in the dose and purge of NiCp(NO). Its barrier on the bare face is 1.42 eV. Made ten times faster both ways, it raises the growth a few cycles later from 0.11 to 0.41, the most of 19 tried that pile up no residue. Over the last 20 of 200 more cycles the mean growth is 0.29 with that haste, and 0.11 without."}}, "optB88-vdW": {"outcomes": {"50 to 250 °C": "no growth of NiSi2, with solid Si3N4 favoured", "275 to 575 °C": "no growth of NiSi2, with solid SiO2 favoured", "600 to 650 °C": "self-limited growth, off the film's composition, with solid SiO2 favoured"}, "°C": [100, 150, 200, 250, 300, 350, 400], "Ni in a cycle": [0, 0, 0.0076, 0.031, 0, 0, 0], "Si in a cycle": [0, 0, 0, 0, 0.065, 0, 0], "Ni from the precursor alone, with no sink for its carbon": [0, 0, 0, 0, 0, 0, 0], "Ni from the precursor alone, if its residues can form solids, and its carbon graphite, with no barrier": [0, 0, 0, 0, 0, 0, 0], "still_changing_in_the_last_cycle": "275 °C", "earlier_cycles_that_did_grow_where_the_last_doesn't,_if_ten_or_more": {"325 °C": 24, "350 °C": 17, "375 °C": 12, "400 °C": 10}, "C left in broken ligands by its first dose": [14, 14, 14, 16, 18, 14, 13], "at_400_°C_where_the_cycles_give_no_growth": {"left_on_each_nm2": {"O*": 11, "Cl*": 2.1}, "most_limiting_step": "OH* + H* → H2O*, in the dose and purge of H2. Its barrier on the bare face is 1.77 eV. Made ten times faster both ways, it raises the growth a few cycles later from 0.0033 to 0.008, the most of 23 tried that pile up no residue. Over the last 20 of 200 more cycles the mean growth is 0.008 with that haste, and 0.0033 without."}}, "RPBE": {"outcomes": {"50 to 150 °C": "no growth of NiSi2", "175 to 300 °C": "no growth of NiSi2, with solid Si3N4 favoured", "325 °C": "no growth of NiSi2, with solid SiO2 favoured", "350 °C": "no growth of NiSi2, with solid C favoured", "375 to 450 °C": "no growth of NiSi2, with solid SiO2 favoured", "475 to 575 °C": "no growth of NiSi2, with solid C favoured", "600 to 650 °C": "self-limited growth, off the film's composition, with solid C favoured"}, "°C": [100, 150, 200, 250, 300, 350, 400], "Ni in a cycle": [0, 0, 0, 0, 0.0053, 0.014, 0], "Si in a cycle": [0, 0, 0, 0, 0, 0.012, 0], "Ni from the precursor alone, with no sink for its carbon": [0, 0, 0, 0, 0, 0.012, 0.005], "Ni from the precursor alone, if its residues can form solids, and its carbon graphite, with no barrier": [0, 0, 0, 0, 0, 0.011, 0], "still_changing_in_the_last_cycle": "350, 400 and 475 to 500 °C", "earlier_cycles_that_did_grow_where_the_last_doesn't,_if_ten_or_more": {"400 °C": 39}, "C left in broken ligands by its first dose": [0, 0, 0.046, 0.91, 2.3, 3.5, 4.4], "at_400_°C_where_the_cycles_give_no_growth": {"left_on_each_nm2": {"O*": 6.9, "Ni*": 4.8, "Ni(cyclo[CCHCHCHCH])*": 0.87, "OH*": 0.13}, "most_limiting_step": "The face is still slowly filling with O, of which the doses remove less than they bring."}}, "rev-vdW-DF2, if every adsorbate crowds every other": {"50 to 500 °C": "no growth of NiSi2, with solid Si3N4 favoured", "525 to 600 °C": "no growth of NiSi2, with solid C favoured", "625 °C": "self-limited growth, off the film's composition, with solid C favoured", "650 °C": "self-limited growth, off the film's composition, with solid C favoured; the precursor by itself deposits more if its residues can form Ni3C (which is unstable to its elements at 300 °C, and so stands for an impure film)"}, "rev-vdW-DF2, if a metal atom can join or leave the film with one halogen, as at a kink": {"50 to 250 °C": "no growth of NiSi2, with solid Si3N4 favoured", "275 to 450 °C": "no growth of NiSi2, with solid SiO2 favoured", "475 to 650 °C": "self-limited growth, off the film's composition, with solid SiO2 favoured"}}, "one_simulated_cycle": {"about": "Cycle 100 of rev-vdW-DF2's simulation at 475 °C, on each nm². Only the largest amounts are given.", "doses": [{"dose": "NiCp(NO)", "gases_given_off_less_taken_up": {"NiCp(NO)(g)": -0.2, "CpH(g)": 0.062, "NO(g)": 0.0068, "NH3(g)": 0.0052}, "left_after_its_purge": {"O*": 10, "N*": 0.19, "CHCHC*": 0.16, "cyclo[CCHCHCHCH]*": 0.076, "cyclo[CH(Si)CHCHCHCH]*": 0.059}, "change_in_solids": {"NiSi(s)": -0.43, "Ni2Si(s)": 0.12, "Ni3Si2(s)": 0.12}}, {"dose": "SiHCl3", "gases_given_off_less_taken_up": {"SiHCl3(g)": -14, "SiCl2(g)": 14, "HCl(g)": 12, "H2(g)": 0.64, "NH3(g)": 0.19, "CpH(g)": 0.13, "H2O(g)": 0.0086}, "left_after_its_purge": {"O*": 10, "Cl*": 2.4, "CHCHC*": 0.16}, "change_in_solids": {"NiSi(s)": 0.66, "Ni2Si(s)": -0.13, "Ni3Si2(s)": -0.13}}, {"dose": "H2", "gases_given_off_less_taken_up": {"HCl(g)": 2.4, "H2(g)": -1.4, "H2O(g)": 0.18, "SiCl2(g)": 0.0089, "CH3CHCH2(g)": 0.005}, "left_after_its_purge": {"O*": 10, "CHCHC*": 0.16}, "change_in_solids": {"NiSi(s)": -0.1, "Ni3Si2(s)": 0.02}}]}, "simulated_window_up_to_400_°C": {"rev-vdW-DF2": "none", "r²SCAN+rVV10": "none", "optB88-vdW": "none", "RPBE": "none", "agreement": "No functional has one.", "rev-vdW-DF2, if every adsorbate crowds every other": "none", "rev-vdW-DF2, if a metal atom can join or leave the film with one halogen, as at a kink": "none", "self-limited growth, without the window's other conditions": {"rev-vdW-DF2": "none", "r²SCAN+rVV10": "375 to 400 °C", "optB88-vdW": "none", "RPBE": "none"}}}